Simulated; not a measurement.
{"layers_of": "Cp", "formula": "C5H5", "series": "Only the coverage changes.", "abbreviations": {"Cp": "cyclopentadienyl, C5H5"}, "face": "RhAl(110)", "about": "Part of a network of reactions for the thermal atomic layer deposition of RhAl on itself. The slab was cut from the crystal at rev-vdW-DF2's lattice (a = 2.990 Å), and is 6.4 Å thick, with its lowest 50% of atoms held and Al and Rh outermost. In rev-vdW-DF2 it had the lowest surface energy of 8 endings of 5 low-index faces that aren't polar, each in its smallest cell, at chemical potentials midway between those of the film's equilibria with its two neighbouring solids. In rev-vdW-DF2's tests of this slab with Cl, CO and an adatom, a finer k-mesh than the energies' moved an energy of adsorption by up to 0.04 eV (2.3%), a wider cell (where the site was the same) by 0.009 eV (0.5%), and more held layers by 0.06 eV (3.7%), where the percentages are of those energies' mean size.", "method": "Plane-wave PAW DFT in our DFT code. rev-vdW-DF2 made the structures and vibrations, from starts that learned potentials proposed, and r²SCAN+rVV10, optB88-vdW and RPBE are single points on those structures. optB88-vdW is close kin to rev-vdW-DF2, so their agreement shows little. RPBE has no dispersion, so it binds large fragments too weakly, to the slab and to each other. A star marks what is adsorbed. Energies are electronic, with no zero-point energy unless they say so. PET-MAD ran with D3 dispersion. The slab is Al56Rh56, with its lowest 56 atoms held, in a cell of 1.77 nm² by 25 Å, with a dipole correction. Its k-mesh is 2×2 shifted for structures and 2×2 shifted for energies, which are extrapolated from a Gaussian smearing of 0.2 eV. Each energy had a search for lower electronic states. rev-vdW-DF2's also tested for a magnet, and the other methods have spin only where it found one. Each layer is the lowest that was found with every copy whole and touching the slab, and with no atom of the slab over about 1.8 Å from its site. It has to repeat with the cell, so an order that doesn't fit is missed. Copies may not come within bonding distance, of about 1.25 single bonds, except by metal, Si or B atoms, or as bare P. Nothing here tests a layer against breaking up, or against a compound of the film. The cell holds only a few copies, and some counts can't pack evenly in it. So where the binding jumps, and by how much, depends on the cell as well as on the ligand. ", "known_errors": ["Against 9 binding energies of H, O and small molecules on Ru, Rh and Ir, derived from measurements, the mean absolute error was 0.33 eV (29% of the mean size) in rev-vdW-DF2, 0.49 (43%) in r²SCAN+rVV10, 0.33 (29%) in optB88-vdW and 0.29 (25%) in RPBE. In rev-vdW-DF2, all of them were too strong. RPBE's error is mostly that of NH₃ and two alkanes, which it binds too weakly or not at all. In rev-vdW-DF2, 7 differences between them of over 0.2 eV (0.61 on average) were 25% off, and 100% had the right sign. So rev-vdW-DF2 missed our pass mark (0.2 eV and 25%, with differences under 50% off and 85% right in sign). Trends between faces are barely tested. No measured case had a halogen, a precursor or a large ligand, or was on Mo or a compound.", "Against the 7 densest layers seen in vacuum on Ru and Rh, the mean absolute error was 0.10 of a layer (17% of the mean size) in rev-vdW-DF2, 0.14 (23%) in r²SCAN+rVV10, 0.10 (17%) in optB88-vdW and 0.08 (14%) in RPBE. Ours end where one more molecule binds by under 30 kT, partly at assumed temperatures, and Cl's and Br's were 56% and 31% too dense in rev-vdW-DF2, though slow sticking may limit the measured ones. Against 2 measured falls of binding with coverage on Ru, the mean absolute error was 0.18 eV (41% of the mean size) in rev-vdW-DF2, 0.15 (34%) in r²SCAN+rVV10, 0.18 (40%) in optB88-vdW and 0.07 (16%) in RPBE. So rev-vdW-DF2 met our pass mark (20% in the layers, and 0.2 eV and 50% in the falls). No measured case was of a large ligand, or on Mo or a compound.", "For 42 random fragments and faces, a search twice as long from another seed differed by 0.010 eV a copy on average over 216 counts (4% of their mean change with coverage), and 0.24 at worst, where no atom of the slab had moved by over 0.8 Å. Where one had, it was 0.037 eV a copy on average over 69 counts (11% of their mean change with coverage), and 0.23 at worst.", "In 54 random cases with no spin in the narrower cells, VASP's r²SCAN+rVV10 gave the changes in a copy's mean energy with coverage within 0.011 eV of this program's on average (2.4% of their mean size), and 0.05 eV at worst."], "search": "At each count the learned potential PET-MAD began 80 to 96 relaxations, of ordered and random arrangements and of changes to the lowest. Another learned potential also ranked the lowest, with short anneals. DFT relaxed up to 5 of each count, and a lower one may exist.", "reaction": "5 CH4(g) → (Cp)* + 7.5 H2(g)", "how_to_read": "A further copy's energy is the mean for those added since the row before. Structures have z from the clean slab's highest atom, and leave out H. Distances between copies leave out H.", "clean_face_in_rev-vdW-DF2": {"sides_Å": [[14.65, 0.0], [-4.88, 12.08]], "repeats_of_its_smallest_cell": 14, "work_function_eV": 5.02, "highest_atoms_Å": "Al 8.54 8.63 -2.18; Al 10.98 5.18 -2.18; Al 13.43 1.73 -2.18; Al 6.10 6.90 -2.18; Al 8.54 3.45 -2.18; Al 10.99 0.00 -2.18; Al 1.22 8.63 -2.18; Al 3.66 5.18 -2.18; Al 6.10 1.73 -2.18; Al 3.66 10.36 -2.18; Al -1.22 6.90 -2.18; Al 1.22 3.45 -2.18; Al 3.66 0.00 -2.18; Al -3.66 10.36 -2.18; Rh 6.10 9.49 -2.24; Rh 8.54 6.04 -2.24; Rh 10.99 2.59 -2.24; Rh 3.66 7.77 -2.24; Rh 6.10 4.32 -2.24; Rh 8.54 0.86 -2.24; Rh -1.22 9.49 -2.24; Rh 1.22 6.04 -2.24; Rh 3.66 2.59 -2.24; Rh 1.22 11.22 -2.24; Rh 10.98 7.77 -2.24; Rh -1.22 4.32 -2.24; Rh 1.22 0.86 -2.24; Rh 8.54 11.22 -2.24; Al 7.32 10.36 0.00; Al 9.76 6.90 0.00; Al 12.21 3.45 0.00; Al 4.88 8.63 0.00; Al 7.32 5.18 0.00; Al 9.76 1.73 0.00; Al 0.00 10.36 0.00; Al 2.44 6.90 0.00; Al 4.88 3.45 0.00; Al 7.32 0.00 0.00; Al -2.44 8.63 0.00; Al 0.00 5.18 0.00; Al 2.44 1.73 0.00; Al 0.00 0.00 0.00; Rh 7.32 7.77 -0.18; Rh 9.76 4.32 -0.17; Rh 12.21 0.86 -0.17; Rh 4.88 6.04 -0.18; Rh 7.32 2.59 -0.18; Rh 4.88 11.22 -0.18; Rh 0.00 7.77 -0.17; Rh 2.44 4.32 -0.18; Rh 4.88 0.86 -0.18; Rh 2.44 9.49 -0.18; Rh -2.44 6.04 -0.17; Rh 0.00 2.59 -0.18; Rh -2.44 11.22 -0.17; Rh 9.76 9.49 -0.18"}, "layers": [{"copies": 1, "per_nm²": 0.6, "each_further_copy_eV": {"rev-vdW-DF2": 4.9, "r²SCAN+rVV10": 5.47, "optB88-vdW": 4.99, "RPBE": 6.6, "range": "1.70 eV, 31% of their mean size (0.57 eV without RPBE)", "signs": "agree"}, "in_rev-vdW-DF2": {"copies_by_their_bonds": {"C to 1 Al; C to 1 Rh (×4)": 1}, "bonds_to_the_slab_Å": {"C–Al": "2.11", "C–Rh": "2.29 to 2.35"}, "mean_bader_charge_e": -0.66, "work_function_eV": 4.6, "largest_move_of_a_slab_atom_Å": 0.14, "structure_Å": "C 14.43 0.31 2.13; C 14.87 1.72 2.11; C 13.73 2.57 2.07; C 12.53 1.72 2.07; C 12.96 0.36 2.11"}}, {"copies": 2, "per_nm²": 1.1, "each_further_copy_eV": {"rev-vdW-DF2": 4.9, "r²SCAN+rVV10": 5.48, "optB88-vdW": 4.99, "RPBE": 6.64, "range": "1.74 eV, 32% of their mean size (0.58 eV without RPBE)", "signs": "agree"}, "mean_of_all_copies_eV": {"rev-vdW-DF2": 4.9, "r²SCAN+rVV10": 5.47, "optB88-vdW": 4.99, "RPBE": 6.62}, "in_rev-vdW-DF2": {"copies_by_their_bonds": {"C to 1 Al; C to 1 Rh (×4)": 2}, "bonds_to_the_slab_Å": {"C–Al": "2.10", "C–Rh": "2.28 to 2.34"}, "to_the_nearest_other_copy_Å": "4.46", "mean_bader_charge_e": -0.7, "work_function_eV": 4.25, "largest_move_of_a_slab_atom_Å": 0.14, "structure_Å": "C -0.21 10.68 2.12; C 0.23 12.09 2.10; C -0.92 12.94 2.07; C -2.12 12.08 2.07; C -1.68 10.73 2.11; C 9.97 6.58 2.12; C 9.54 5.17 2.10; C 10.68 4.32 2.07; C 11.89 5.18 2.07; C 11.45 6.53 2.11"}}, {"copies": 3, "per_nm²": 1.7, "each_further_copy_eV": {"rev-vdW-DF2": 5.0, "r²SCAN+rVV10": 5.65, "optB88-vdW": 5.04, "RPBE": 6.8, "range": "1.80 eV, 32% of their mean size (0.65 eV without RPBE)", "signs": "agree"}, "mean_of_all_copies_eV": {"rev-vdW-DF2": 4.94, "r²SCAN+rVV10": 5.53, "optB88-vdW": 5.01, "RPBE": 6.68}, "in_rev-vdW-DF2": {"copies_by_their_bonds": {"C to 1 Al; C to 1 Rh (×4)": 2, "C to 1 Rh (×3)": 1}, "bonds_to_the_slab_Å": {"C–Al": "2.10 to 2.11", "C–Rh": "2.26 to 2.43"}, "to_the_nearest_other_copy_Å": "3.81 to 3.84", "mean_bader_charge_e": -0.64, "work_function_eV": 4.1, "largest_move_of_a_slab_atom_Å": 0.15, "structure_Å": "C 9.98 6.62 2.10; C 9.56 5.20 2.09; C 10.71 4.36 2.06; C 11.91 5.23 2.06; C 11.46 6.58 2.09; C 2.21 7.23 2.14; C 2.66 8.63 2.12; C 1.53 9.50 2.09; C 0.31 8.66 2.08; C 0.73 7.29 2.12; C 7.68 11.06 2.48; C 6.46 10.39 2.44; C 5.39 11.33 2.12; C 6.04 12.63 2.03; C 7.46 12.47 2.20"}}, {"copies": 4, "per_nm²": 2.3, "each_further_copy_eV": {"rev-vdW-DF2": 5.03, "r²SCAN+rVV10": 5.66, "optB88-vdW": 5.06, "RPBE": 6.9, "range": "1.87 eV, 33% of their mean size (0.63 eV without RPBE)", "signs": "agree"}, "mean_of_all_copies_eV": {"rev-vdW-DF2": 4.96, "r²SCAN+rVV10": 5.56, "optB88-vdW": 5.02, "RPBE": 6.74}, "in_rev-vdW-DF2": {"copies_by_their_bonds": {"C to 1 Al; C to 1 Rh (×4)": 2, "C to 1 Rh (×3)": 2}, "bonds_to_the_slab_Å": {"C–Al": "2.10", "C–Rh": "2.26 to 2.43"}, "to_the_nearest_other_copy_Å": "3.34 to 3.81", "mean_bader_charge_e": -0.63, "work_function_eV": 3.96, "largest_move_of_a_slab_atom_Å": 0.17, "structure_Å": "C -2.67 8.93 2.12; C -2.25 10.34 2.10; C -3.41 11.18 2.06; C -4.60 10.31 2.06; C -4.15 8.96 2.10; C -0.30 4.55 2.49; C 0.94 5.17 2.45; C 1.96 4.19 2.12; C 1.27 2.91 2.05; C -0.14 3.13 2.21; C 5.17 8.21 2.14; C 4.66 6.82 2.10; C 5.74 5.89 2.06; C 6.99 6.67 2.05; C 6.65 8.06 2.10; C 11.68 0.58 2.09; C 10.74 1.64 2.47; C 9.45 1.13 2.51; C 9.49 -0.29 2.20; C 10.86 -0.64 2.00"}}, {"copies": 5, "per_nm²": 2.8, "each_further_copy_eV": {"rev-vdW-DF2": 5.58, "r²SCAN+rVV10": 6.15, "optB88-vdW": 5.66, "RPBE": 7.85, "range": "2.27 eV, 36% of their mean size (0.57 eV without RPBE)", "signs": "agree"}, "mean_of_all_copies_eV": {"rev-vdW-DF2": 5.08, "r²SCAN+rVV10": 5.68, "optB88-vdW": 5.15, "RPBE": 6.96}, "in_rev-vdW-DF2": {"copies_by_their_bonds": {"C to 1 Al; C to 1 Rh (×4)": 3, "C to 1 Al; C to 1 Rh (×3)": 1, "C to 1 Rh (×3)": 1}, "bonds_to_the_slab_Å": {"C–Al": "2.10 to 2.48", "C–Rh": "2.22 to 2.47"}, "to_the_nearest_other_copy_Å": "3.17 to 3.60", "mean_bader_charge_e": -0.69, "work_function_eV": 3.83, "largest_move_of_a_slab_atom_Å": 0.17, "structure_Å": "C -2.29 9.09 2.48; C -2.17 10.51 2.23; C -3.49 11.04 2.06; C -4.44 9.91 2.12; C -3.64 8.75 2.44; C -0.31 4.28 2.48; C 0.72 5.21 2.53; C 1.97 4.55 2.21; C 1.67 3.17 2.01; C 0.23 2.98 2.11; C 6.99 1.51 1.97; C 5.81 0.62 1.97; C 4.65 1.45 2.05; C 5.05 2.88 2.13; C 6.53 2.86 2.08; C 5.22 8.32 2.15; C 4.65 6.98 2.11; C 5.69 6.01 2.03; C 6.97 6.73 2.04; C 6.69 8.12 2.10; C 12.19 0.20 2.00; C 11.63 1.51 2.06; C 10.16 1.44 2.13; C 9.85 -0.01 2.09; C 11.06 -0.75 1.99"}}, {"copies": 6, "per_nm²": 3.4, "each_further_copy_eV": {"rev-vdW-DF2": 5.79, "r²SCAN+rVV10": 6.43, "optB88-vdW": 5.66, "RPBE": 7.68, "range": "2.02 eV, 32% of their mean size (0.77 eV without RPBE)", "signs": "agree"}, "mean_of_all_copies_eV": {"rev-vdW-DF2": 5.2, "r²SCAN+rVV10": 5.8, "optB88-vdW": 5.23, "RPBE": 7.08}, "in_rev-vdW-DF2": {"copies_by_their_bonds": {"C to 1 Rh (×3)": 2, "C to 1 Al and 1 Rh; C to 1 Rh (×2)": 2, "C to 1 Rh (×2)": 1, "C to 1 Al; C to 1 Rh (×4)": 1}, "bonds_to_the_slab_Å": {"C–Al": "2.10 to 2.48", "C–Rh": "2.24 to 2.44"}, "to_the_nearest_other_copy_Å": "3.19 to 3.28", "mean_bader_charge_e": -0.53, "work_function_eV": 4.06, "largest_move_of_a_slab_atom_Å": 0.18, "structure_Å": "C 7.22 3.30 2.26; C 7.31 4.71 2.59; C 8.63 5.11 2.49; C 9.45 4.01 2.06; C 8.56 2.85 1.98; C 4.26 6.18 2.57; C 2.98 6.49 3.12; C 2.11 5.45 2.84; C 2.79 4.43 2.11; C 4.19 4.87 1.98; C -0.99 11.38 1.84; C -0.27 12.63 2.11; C -1.20 13.46 2.84; C -2.42 12.83 2.94; C -2.35 11.54 2.29; C 2.91 11.73 2.12; C 2.43 10.33 2.09; C 3.55 9.45 1.99; C 4.77 10.26 1.98; C 4.39 11.63 2.04; C 12.08 6.33 2.19; C 13.49 6.22 1.93; C 14.11 7.52 2.16; C 13.05 8.35 2.70; C 11.85 7.66 2.70; C 12.62 0.85 2.13; C 12.06 2.01 2.78; C 13.00 3.01 2.87; C 14.24 2.55 2.29; C 14.03 1.18 1.90"}}, {"copies": 7, "per_nm²": 4.0, "each_further_copy_eV": {"rev-vdW-DF2": 5.61, "r²SCAN+rVV10": 6.14, "optB88-vdW": 5.54, "RPBE": 7.6, "range": "2.06 eV, 33% of their mean size (0.60 eV without RPBE)", "signs": "agree"}, "mean_of_all_copies_eV": {"rev-vdW-DF2": 5.26, "r²SCAN+rVV10": 5.85, "optB88-vdW": 5.28, "RPBE": 7.15}, "in_rev-vdW-DF2": {"copies_by_their_bonds": {"C to 1 Al and 1 Rh; C to 1 Rh (×2)": 7}, "bonds_to_the_slab_Å": {"C–Al": "2.43 to 2.48", "C–Rh": "2.26 to 2.51"}, "to_the_nearest_other_copy_Å": "3.24 to 3.29", "mean_bader_charge_e": -0.5, "work_function_eV": 4.09, "largest_move_of_a_slab_atom_Å": 0.15, "structure_Å": "C 12.58 1.03 2.12; C 12.11 2.20 2.83; C 13.14 3.12 2.93; C 14.32 2.59 2.30; C 14.00 1.24 1.88; C 3.38 11.73 2.93; C 2.35 10.82 2.83; C 2.79 9.65 2.13; C 4.21 9.84 1.87; C 4.56 11.18 2.29; C 4.59 5.99 2.27; C 3.46 6.56 2.95; C 2.39 5.70 2.87; C 2.77 4.51 2.15; C 4.19 4.66 1.85; C -2.26 6.25 2.22; C -0.85 6.28 1.87; C -0.34 7.60 2.21; C -1.41 8.28 2.90; C -2.53 7.48 2.91; C 2.57 -0.52 2.29; C 3.94 -0.68 1.87; C 4.63 0.59 2.12; C 3.69 1.42 2.82; C 2.47 0.78 2.91; C 7.41 2.87 2.28; C 7.27 4.16 2.92; C 8.46 4.85 2.83; C 9.44 4.05 2.14; C 8.79 2.76 1.88; C 7.57 8.05 2.22; C 8.97 8.02 1.84; C 9.55 9.31 2.16; C 8.53 10.04 2.88; C 7.36 9.31 2.91"}}, {"copies": 8, "per_nm²": 4.5, "each_further_copy_eV": {"rev-vdW-DF2": 8.63, "r²SCAN+rVV10": 9.6, "optB88-vdW": 8.31, "RPBE": 10.06, "range": "1.75 eV, 19% of their mean size (1.29 eV without RPBE)", "signs": "agree"}, "mean_of_all_copies_eV": {"rev-vdW-DF2": 5.68, "r²SCAN+rVV10": 6.32, "optB88-vdW": 5.66, "RPBE": 7.52}, "in_rev-vdW-DF2": {"copies_by_their_bonds": {"C to 1 Al and 1 Rh; C to 1 Rh (×2)": 3, "C to 1 Rh": 3, "C to 1 Al; C to 1 Rh; H to 1 Rh": 1, "C to 1 Al and 1 Rh; C to 1 Rh": 1}, "bonds_to_the_slab_Å": {"C–Al": "2.28 to 2.54", "C–Rh": "2.24 to 2.46", "H–Rh": "1.97"}, "to_the_nearest_other_copy_Å": "2.96 to 3.18", "mean_bader_charge_e": -0.44, "work_function_eV": 4.46, "largest_move_of_a_slab_atom_Å": 0.13, "structure_Å": "C 2.09 3.95 2.06; C 0.65 3.79 1.88; C 0.31 2.41 2.15; C 1.53 1.78 2.63; C 2.56 2.69 2.59; C 10.42 7.46 3.52; C 9.48 7.67 2.51; C 9.52 9.10 2.14; C 10.56 9.67 2.97; C 11.09 8.69 3.78; C 1.85 6.95 3.30; C 1.52 7.72 2.14; C 2.51 8.78 2.04; C 3.43 8.59 3.10; C 3.01 7.49 3.87; C 9.11 4.22 2.29; C 7.75 4.05 1.78; C 7.25 2.80 2.32; C 8.22 2.33 3.25; C 9.32 3.18 3.24; C 5.19 6.15 2.17; C 5.10 5.06 3.13; C 6.04 5.26 4.13; C 6.76 6.47 3.85; C 6.25 7.02 2.69; C -1.14 11.28 1.96; C -0.68 10.16 2.71; C 0.51 10.51 3.36; C 0.86 11.82 2.99; C -0.15 12.33 2.13; C 6.36 10.74 2.79; C 7.39 11.65 2.71; C 6.92 12.86 2.07; C 5.50 12.65 1.81; C 5.16 11.30 2.20; C 12.20 4.29 2.70; C 12.87 4.13 3.90; C 13.55 5.35 4.20; C 13.32 6.25 3.17; C 12.45 5.63 2.19"}}], "denser_layers": "With 9 copies PET-MAD's relaxations left no such layer: a copy rose out of contact with the slab (34 starts); two copies came within bonding distance (30 starts). DFT didn't try that count. Beyond 7 in the cell further copies bind over 3.5 eV more weakly than a lone one in rev-vdW-DF2, so those rows are forced packings. A real layer may saturate well before that.", "whether_the_methods_agree_on_further_copies": {"margin_eV": 0.05, "on_each_member's_sign": {"agree": 8, "disagree": 0}, "on_each_pair's_order": {"agree": 23, "disagree": 1, "too_close_to_tell": 4}}, "run_times": ["a search for a fragment's layers with the learned potential PET-MAD (202 atoms): 6,343 s on 16 vCPUs (AMD EPYC).", "anneals by molecular dynamics, and relaxations with a learned potential, and not DFT, 8 runs (122 to 192 atoms): 109 to 173 s each on one shared H100.", "relaxations with a learned potential, and not DFT, 8 runs (122 to 192 atoms): 2 to 3 s each on one shared H100.", "rev-vdW-DF2 relaxation of a slab in our DFT code, 35 runs (112 to 192 atoms): 67 to 1,383 s each on 16 vCPUs (AMD EPYC).", "rev-vdW-DF2 single point on a slab in our DFT code, with a search for lower electronic states, 10 runs (112 to 192 atoms): 44 to 607 s each on 16 vCPUs (AMD EPYC).", "r²SCAN+rVV10 single point on a slab in our DFT code, with a search for lower electronic states, 9 runs (112 to 192 atoms): 179 to 320 s each on 16 vCPUs (AMD EPYC).", "optB88-vdW single point on a slab in our DFT code, with a search for lower electronic states, 9 runs (112 to 192 atoms): 58 to 109 s each on 16 vCPUs (AMD EPYC).", "RPBE single point on a slab in our DFT code, with a search for lower electronic states, 9 runs (112 to 192 atoms): 45 to 71 s each on 16 vCPUs (AMD EPYC)."]}